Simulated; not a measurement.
{"formula": "K2NpPuBr8", "space_group": "P-1", "property": "electric field gradients and quadrupole couplings", "method": {"name": "r²SCAN+U (U = 1 eV on Np and 1 eV on Pu)", "program": "dft", "known_error": "In our tests on 74 crystals, none a known magnet or with a U, 83 quadrupole couplings lay typically 10% from the measured ones, but small ones can be far off, and in four salts with nearly degenerate d orbitals Fe's Mössbauer splittings were mostly 1.6 to 3 times too large."}, "notes": ["The gradients are for atoms at rest. Vzz is the tensor's principal value of largest size. A coupling is the size of eQVzz/h, for the isotope's tabulated quadrupole moment Q (Stone, IAEA, INDC(NDS)-0833, 2021). A site's number counts its element's sites in the structure's order.", "Spin–orbit coupling is left out, which can move the gradients at and beside Np and Pu. In our tests it moved some heavy elements' by next to nothing, and Bi's in Bi₂Se₃ by over half.", "The gradients are those of the magnetic state, whose order, uneven filling of the orbitals or slight distortion can give a site a gradient or an asymmetry that the structure's symmetry forbids. Where it makes a site's atoms differ, the largest is given. An NQR line leaves out the hyperfine field of that order, which would split it.", "The remaining notes are on the crystal's structure and ground state.", "The ground state's moments on neptunium and plutonium are the spins alone, without the orbital moments that spin–orbit coupling brings. The real moments on neptunium and plutonium, and their order, may be quite different, or they may vanish.", "r²SCAN+U can choose the wrong magnetic order, or give one to a crystal that really has none."], "caution": "Some of these results are doubtful; see the notes after them.", "structure": {"cell": {"a": 6.945, "b": 7.515, "c": 9.033, "alpha": 90.27, "beta": 90.51, "gamma": 91.96}, "sites": [["K", "2i", 0.499, 0.4982, 0.2508], ["Np", "1a", 0, 0, 0], ["Pu", "1b", 0, 0, 0.5], ["Br", "2i", 0.2266, 0.8636, 0.2519], ["Br", "2i", 0.2296, 0.8678, 0.75], ["Br", "2i", 0.2314, 0.3204, 0.996], ["Br", "2i", 0.2291, 0.317, 0.4989]], "relaxed_in": "r²SCAN+U (U = 1 eV on Np and 1 eV on Pu)", "starting_structure": "a calculated one from the Alexandria database"}, "values": {"sites": {"K": {"Vzz_1e21_V_per_m2": 1.29, "asymmetry": 0.74, "isotope": "39K", "quadrupole_coupling_size_MHz": 1.87, "highest_NQR_line_MHz": 1.02}, "Np": {"Vzz_1e21_V_per_m2": null}, "Pu": {"Vzz_1e21_V_per_m2": null}, "Br1": {"Vzz_1e21_V_per_m2": -12.6, "asymmetry": 0.32, "Vzz_axis": "at 87° to its shortest bond (to Pu)", "isotope": "79Br", "quadrupole_coupling_size_MHz": 94.2, "highest_NQR_line_MHz": 47.9}, "Br2": {"Vzz_1e21_V_per_m2": -12.7, "asymmetry": 0.32, "Vzz_axis": "at 87° to its shortest bond (to Pu)", "isotope": "79Br", "quadrupole_coupling_size_MHz": 94.7, "highest_NQR_line_MHz": 48.2}, "Br3": {"Vzz_1e21_V_per_m2": 8.83, "asymmetry": 0.19, "Vzz_axis": "towards a neighbouring Np", "isotope": "79Br", "quadrupole_coupling_size_MHz": 65.9, "highest_NQR_line_MHz": 33.2}, "Br4": {"Vzz_1e21_V_per_m2": 11.3, "asymmetry": 0.06, "Vzz_axis": "towards a neighbouring Pu", "isotope": "79Br", "quadrupole_coupling_size_MHz": 84.3, "highest_NQR_line_MHz": 42.2}}}, "ground_state": {"method": "r²SCAN+U", "program": "dft", "energy_above_hull_meV_per_atom": 61, "magnetic_order": "ferromagnetic", "kind_of_order_is_decided_in_this_method": false}, "notes_on_the_results": {"notes": ["In 10²¹ V/m², Vzz comes out as +25.4 (asymmetry 0.88) at Np and −30.8 (asymmetry 0.86) at Pu. That isn't given as a value, since the f shell may be partly filled, and this calculation can't be relied on for which of its orbitals are filled.", "By Löwdin's projections, Br1's p orbital along the axis of Vzz holds 1.87 electrons, and the two across it 1.76 each on average; Br2's p orbital along the axis of Vzz holds 1.87 electrons, and the two across it 1.76 each on average; Br4's p orbital along the axis of Vzz holds 1.77 electrons, and the two across it 1.87 each on average. These counts move charge from anions to cations, so they compare only between sites with like neighbours, and to about 0.03 electron. In our tests an imbalance of under 0.2 electron followed the gradient poorly.", "Where the asymmetry is near 1, Vzz's sign and axis say little.", "The remaining notes are on the crystal's structure and ground state.", "The magnetic order is undecided, since the lowest states are too close to rank with confidence.", "The electrons with a U may settle in several states, and this is the lowest that a search found in this cell. An order of f orbitals can distort a crystal far more here than it really does."]}, "run_times": {"this_property": ["r²SCAN+U single point with electric field gradients (12 atoms, 96 k-points, spin-polarised): 1.8 min on 16 vCPUs (Intel Xeon).", "r²SCAN+U single point (12 atoms, 96 k-points, spin-polarised): 95 s on 16 vCPUs (Intel Xeon).", "Together these used 53 vCPU-minutes."]}}